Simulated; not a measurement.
{"formula": "KLuFeO3", "space_group": "Cmcm", "property": "relaxed structure and formation energy", "method": {"name": "r²SCAN+U (U = 2.5 eV on Fe)", "program": "dft", "known_error": "On oxides and halides with a U in our tests, it missed measured formation enthalpies by 0.03 eV per atom and volumes by 1% on average. Its competing phases and elements may have used any of our builds. Put on one zero, their energies agreed within 0.13 meV per atom in nine of ten, but about one magnetic run in fifty ended in another state."}, "notes": ["A learned potential took the relaxation's first steps, and DFT finished it. No distortion of lower symmetry was looked for, except any that an order of spins or orbitals brings, so the crystal may be unstable against one.", "The hull is built from a list of measured and predicted phases of these elements, in the same method. Most of those were relaxed by a learned potential and then loosely by DFT, which in a few left the potential's cell as it was.", "The energies of the metals with a U, and of O₂, F₂ and Cl₂, each have a shift that is fitted to measured formation enthalpies.", "A label such as O1 counts that element's sites, in the structure's order.", "The formation energy is relative to bcc K, hcp Lu (ferromagnetic in r²SCAN, unlike the real metal; the moments lower that metal by about 25 meV per Lu atom), Fe's fitted energy and O₂'s fitted energy.", "Our list of phases has no other structure of this formula, so none was compared.", "Its gap is called direct or indirect in the zone of the magnetic cell, which is twice as large as the crystal's primitive cell and folds its bands.", "In our tests on oxides, the gap in r²SCAN with a U missed measured ones by 0.5 eV on average, and was about as often too wide as too narrow.", "r²SCAN+U can choose the wrong magnetic order, or give one to a crystal that really has none."], "caution": "Some of these results are doubtful; see the notes after them.", "structure": {"cell": {"a": 3.466, "b": 12.9, "c": 8.857}, "sites": [["K", "4c", 0, 0.3117, 0.25], ["Lu", "4a", 0, 0, 0], ["Fe", "4c", 0, 0.5862, 0.25], ["O", "4c", 0, 0.9843, 0.25], ["O", "8f", 0, 0.3923, 0.5391]], "relaxed_in": "r²SCAN+U (U = 2.5 eV on Fe)", "before_relaxation": {"source": "a calculated one from the Open Quantum Materials Database", "space_group": "Cmcm", "cell": {"a": 3.44, "b": 12.297, "c": 8.822}, "sites": [["K", "4c", 0, 0.3044, 0.25], ["Lu", "4a", 0, 0, 0], ["Fe", "4c", 0, 0.586, 0.25], ["O", "4c", 0, 0.9824, 0.25], ["O", "8f", 0, 0.3869, 0.5384]]}}, "values": {"formation_energy_eV_per_atom": -2.422, "energy_above_hull_meV_per_atom": 162, "band_gap_eV": 2.0, "gap_is_direct": false, "least_direct_gap_eV": 2.01, "density_g_per_cm3": 5.33, "volume_Å3_per_atom": 16.5, "magnetic_order": "antiferromagnetic", "kind_of_order_is_decided_in_this_method": true, "net_moment_μB_per_formula_unit": 0.0, "dimensions_of_bonding": 3, "is_polar": false, "nearest_neighbours_Å": {"Fe–O": 1.89, "Lu–O": 2.22, "K–O": 2.76}, "neighbours": {"K": "4 O (2 at 2.76 and 2 at 2.82 Å) [KO₄, all to one side, with angles of 73, 76 and 136°]", "Lu": "6 O (2 at 2.22 and 4 at 2.25 Å) [LuO₆ octahedron, angles 79 to 101°]", "Fe": "4 O (2 at 1.89 and 2 at 2.18 Å, the nearest two 163° apart) [FeO₄, with angles of 95, 106 and 163°]", "O1": "2 Fe at 2.18 Å, 2 Lu at 2.22 Å and 2 K at 2.82 Å", "O2": "1 Fe at 1.89 Å, 2 Lu at 2.25 Å and 1 K at 2.76 Å"}, "shortest_distances_of_other_pairs_Å": {"Lu–Fe": 3.02, "K–Fe": 3.39, "K–K": 3.47, "Lu–Lu": 3.47, "Fe–Fe": 3.47, "K–Lu": 3.72}, "lowest_mixture_of_other_formulas": [{"formula": "KFeO2", "space_group": "Pbca", "share_of_atoms": 0.444, "formation_energy_eV_per_atom": -1.802, "structure_is_from": "the Materials Project"}, {"formula": "Lu2O3", "space_group": "Ia-3", "share_of_atoms": 0.278, "formation_energy_eV_per_atom": -3.949, "structure_is_from": "the Materials Project"}, {"formula": "KLuO2", "space_group": "R-3m", "share_of_atoms": 0.222, "formation_energy_eV_per_atom": -3.09, "structure_is_from": "the Materials Project"}, {"formula": "Fe", "share_of_atoms": 0.056}], "energy_above_that_mixture_meV_per_atom": 162}, "notes_on_the_results": {"notes": ["Through its 6 O, Lu shares edges with 2 Lu and 4 Fe, and corners with 2 Lu (Lu–O–Lu 170°). Through its 4 O, Fe shares edges with 4 Lu, and corners with 2 Fe (Fe–O–Fe 106°). That count leaves out K.", "The strongest bonds, judged by their lengths, form a three-dimensional network only if contacts that aren't among the listed neighbours are counted too, of which the shortest is K–Fe at 3.39 Å.", "The lowest calculated mixture of competing phases rests on the fitted energy of Fe, with which that metal's compounds are usually off by 0.1 eV for each of its atoms, and seldom by over 0.3. Alloys and other metal-rich compounds of Fe are left out in r²SCAN+U, and one of them might lower the mixture.", "Occupations of the d shells' natural orbitals, out of 1 for each spin, with U = 2.5 eV on Fe: Fe, majority 0.99 × 4, 0.94 and minority 0.97, 0.19, 0.09 × 2, 0.06.", "The electrons with a U may settle in several states, and this is the lowest that a search found in this cell."]}, "run_times": {"relaxation_and_ground_state": ["The learned potential PET-OMat, first guess at the structure, which DFT may not use (12 atoms): 9 s on 4 vCPUs (AMD EPYC).", "r²SCAN+U single point, 13 runs: from 14 s (12 atoms, 81 k-points, light settings) to 52 s (24 atoms, 16 k-points, spin-polarised, light settings) on 4 vCPUs (Intel Xeon), summing to 6.3 min.", "r²SCAN+U single point, 9 runs (spin-polarised): from 9 s (24 atoms, 40 k-points, light settings) to 63 s (24 atoms, 120 k-points) on 16 vCPUs, summing to 3.4 min.", "r²SCAN+U search for the lowest filling of the orbitals, 2 runs (spin-polarised, light settings): 34 s (24 atoms, 8 k-points) and 2.2 min (12 atoms, 20 k-points) on 4 vCPUs (Intel Xeon).", "r²SCAN+U relaxation, 2 runs (spin-polarised): 20 s (12 atoms, 81 k-points, 6 steps) and 2.0 min (24 atoms, 120 k-points, 5 steps) on 16 vCPUs (Intel Xeon).", "r²SCAN+U single point with band energies, 2 runs (24 atoms, 120 k-points, spin-polarised): 37 s (bands at 69 k-points) and 42 s (bands at 10 k-points) on 16 vCPUs.", "Together these used 2.5 vCPU-hours."]}}